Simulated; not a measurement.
{"formula": "BaZnAsF", "space_group": "P4/nmm", "property": "point defect", "of": {"defect": "Pm on Ba's site"}, "method": {"name": "r²SCAN supercell at one k-point, searched from several starting structures in PBEsol, relaxed in VASP, given its energies by single points in our DFT code, corrected for its size, and set against HSE06's band edges, with the 4f electrons of Pm held in the core, as many as Pm³⁺ has", "program": "VASP 6.6.1 for the supercells' structures, with our DFT code for their energies, our DFT code for the band edges and the permittivity, and pydefect 0.10.1 for the correction", "known_error": "This sort of defect wasn't checked systematically, but donors' levels deeper than 0.1 eV were 0.4 eV from measured ones on average, and anion vacancies' 0.6 eV; any level at which the 4f shell of Pm gains or loses an electron is missing, and so is any charge that needs one; formation energies were 0.5 eV off for Schottky and Frenkel pairs, nearly all in halides, and a like calculation of neutral oxygen vacancies was 0.8 eV off. All those tests but the oxygen vacancies' had VASP's energies for the supercells, and not our DFT code's. The cells weren't relaxed again in our DFT code, which would usually change the energies only slightly."}, "notes": ["Charges from +1 to −1 were calculated, in a supercell of 48 atoms whose images lie 9.5 Å apart. There, at one mean-value k-point, away from Γ, VASP relaxed eight defect structures with PBEsol, and then, with r²SCAN, the best at each charge that the defect held. A relaxation stops, often at its first step in the second functional, once it is predicted to gain under 4 meV more in the first or 8 meV in the second, and that gain is counted. One that runs out of steps may have up to 50 meV left. The size correction (after Kumagai and Oba) uses a static permittivity of 13.5 to 17.8 by axis.", "Only the nearest neighbours are listed, so longer bonds may be left out."], "structure": {"origin_choice": 2, "cell": {"a": 4.234, "c": 9.566}, "sites": [["Ba", "2c", 0.25, 0.25, 0.3366], ["Zn", "2a", 0.75, 0.25, 0], ["As", "2c", 0.25, 0.25, 0.8455], ["F", "2b", 0.75, 0.25, 0.5]], "relaxed_in": "r²SCAN", "starting_structure": "a calculated one from the Materials Project"}, "values": {"host_band_gap_eV": 1.01, "stable_charges": [1, 0], "further_charges_may_be_stable": true, "transition_levels": [{"charges": "+1/0", "above_valence_band_eV": 0.99, "below_conduction_band_eV": 0.01, "kind": "shallow donor"}], "formation_energy_with_fermi_level_at_valence_band_top_eV": {"+1": -0.22, "0": 0.77}, "formation_energy_with_fermi_level_in_mid_gap_eV": 0.28, "growth_for_these_energies": {"favours_the_defect": "most", "chemical_potentials_from_elements_at_0_K_eV": {"Pm": -2.9, "Ba": -2.76}, "in_equilibrium_with": ["solid BaZn₂As₂ from the Materials Project", "solid PmAs (structure by analogy)", "solid BaZn₁₃ from the Materials Project", "solid PmF₃ (structure by analogy)"]}}, "ground_state": {"method": "r²SCAN", "program": "our DFT code", "energy_above_hull_meV_per_atom": 0, "magnetic_order": "none"}, "notes_on_the_results": {"notes": ["Aligned by the mean electrostatic potential, HSE06's valence-band top lies 0.23 eV below r²SCAN's, and its conduction-band bottom 0.19 eV above r²SCAN's, whose gap is 0.59 eV with the supercell's settings. Unless it is said below, a deep level stays put while those edges move, so its depth changes by that edge's shift.", "The formation energies and levels are from single points in our DFT code with r²SCAN, at the same k-point, on the structures that VASP relaxed: the perfect cell's and the defect's at a charge of +1. The elements' energies are our DFT code's too, as the chemical potentials are. The structures, the spins, the orbitals that decide which states count and the band masses are VASP's. So are r²SCAN's own gap and band edges above. Our DFT code holds the 4f electrons of Pm in the core too, with an f projector that was set by agreement with VASP.", "The level (+1/0) is shallow: no deeper state of its electron was found by a search that began in PBEsol, and a hydrogen-like model with a calculated band mass of 0.23 free-electron masses binds it by roughly 0.012 eV.", "At a charge of +1, it has 4 F at 2.32 Å and 4 As at 3.40 Å, where Ba had 4 F at 2.63 Å and 4 As at 3.46 Å.", "The 4f electrons of Pm are held in the core, so any band edge, level or trapping that they would bring is left out. At a charge of −1 the extra electrons spread widely from each of the search's usual starting structures that settled in PBEsol, whose conduction band lies too low. So three distorted starting structures were relaxed again at a k-point where that band lies 0.74 eV higher. The lowest structure that kept those electrons localised gave no such state back at the usual k-point, with its atoms held. A DX centre isn't ruled out.", "F₂ is taken as no richer than at 1000 K and 1 bar, and all else is at 0 K. With the Fermi level less than 0.22 eV above the valence-band top its energy is below zero, so it would form until it had pushed the Fermi level back.", "The remaining notes are on the crystal's structure and ground state.", "At its size, the gap in r²SCAN is typically 20 to 40% too narrow, by our tests, and can be under half the real one."]}, "run_times": {"this_property": ["Our DFT code, r²SCAN single point, 2 runs: 8 s (8 atoms, 64 k-points) and 14 s (48 atoms, 1 k-point) on 4 vCPUs.", "Our DFT code, r²SCAN single point (48 atoms, 1 k-point, charged cell): 13 s on 16 vCPUs (Intel Xeon).", "Our DFT code, HSE06 single point (8 atoms, 147 k-points): 38 s on 16 vCPUs (AMD EPYC).", "Our DFT code, r²SCAN single point with band energies (8 atoms, 147 k-points, bands at 4 k-points): 7 s on 4 vCPUs (AMD EPYC).", "Our DFT code, r²SCAN DFPT Γ-point phonons, permittivity and Born charges with their ground state (8 atoms, 256 k-points, further k-points of its own for the field's response): 78 s on 16 vCPUs (AMD EPYC).", "pydefect, finite-size charge corrections, 8 runs: 2 s each on 4 vCPUs (AMD EPYC), summing to 16 s.", "Its runs, timed or not, include those on the perfect crystal, and any on an element, but not those behind its hull of competing phases."]}}